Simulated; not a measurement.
{"formula": "Sr2MnSnO6", "space_group": "P4/mmm", "property": "refractive index and optical absorption", "method": {"name": "r²SCAN+U by independent particles, moved to HSE06's gap, without excitons, local fields, phonons or spin–orbit coupling", "program": "dft", "known_error": "We have no test on magnets, and in our tests on 54 other crystals with direct gaps over 1.2 eV, it missed the refractive index measured below the gap by 3% on average."}, "notes": ["The onsets share the error of HSE06's gap. In our tests on 44 magnetic insulators of 3d metals, HSE06 missed the measured gap, mostly an edge of absorption, by 0.7 eV on average, and was usually too wide.", "The remaining notes are on the crystal's structure and ground state.", "In our tests on oxides, the gap in r²SCAN with a U missed measured ones by 0.5 eV on average, and was about as often too wide as too narrow.", "r²SCAN+U can choose the wrong magnetic order, or give one to a crystal that really has none."], "caution": "Some of these results are doubtful; see the notes after them.", "structure": {"cell": {"a": 3.942, "c": 7.879}, "sites": [["Sr", "2g", 0, 0, 0.2349], ["Mn", "1c", 0.5, 0.5, 0], ["Sn", "1d", 0.5, 0.5, 0.5], ["O", "2e", 0, 0.5, 0.5], ["O", "2f", 0, 0.5, 0], ["O", "2h", 0.5, 0.5, 0.2367]], "relaxed_in": "r²SCAN+U (U = 1.7 eV on Mn)", "starting_structure": "a calculated one from the Alexandria database"}, "values": {"refractive_index_at_long_wavelengths": 2.27, "electronic_permittivity": 5.13, "refractive_index_at_589_nm": 2.6, "refractive_index_at_589_nm_by_polarisation": {"across c": 2.74, "along c": 2.3}, "birefringence_at_long_wavelengths": 0.124, "birefringence_at_589_nm": 0.439, "abbe_number": null, "onset_of_direct_absorption_at_1_per_μm_eV": 2.24, "onset_above_band_gap_eV": 0.56, "onset_of_direct_absorption_at_10_per_μm_eV": 2.32, "direct_absorption_at_589_nm_per_μm": 0.055, "efficiency_of_an_ideal_solar_cell_0.5_μm_thick_by_direct_absorption_percent": 13.0}, "ground_state": {"method": "r²SCAN+U", "program": "dft", "energy_above_hull_meV_per_atom": 62, "magnetic_order": "antiferromagnetic"}, "notes_on_the_results": {"notes": ["Every transition is moved up by 1.06 eV, which makes the least direct gap 1.68 eV, as in HSE06. That is also its band gap.", "The transition across r²SCAN+U's least direct gap is forbidden or nearly so: its Kane energy 2|p|²/m is under 0.01 eV. The first transition at that point whose mean Kane energy is 1 eV or more lies 0.62 eV higher.", "Direct absorption that is under 1 per μm, but can still matter in a thick piece, begins at the least direct gap of 1.68 eV.", "Some polarisation reaches 1 per μm at 2.23 eV, and at 2.65 eV all of them do, a spread of 0.42 eV. By axis, it is first reached at 2.23 eV across c and 2.65 eV along c.", "Up to 9 eV, the mean ε₂, smoothed by 0.1 eV, has peaks of 3.7 at 3.3 eV, 2.5 at 4.0 eV and 5.2 at 5.4 eV.", "Light of 589 nm lies above the direct gap, so the index there is the real part of a complex one, which we haven't tested and which can change fast with the wavelength. The mean index rises by 0.1058 from 656 to 486 nm, for an Abbe number of 15.2, which doesn't count, since the crystal absorbs at or near those wavelengths.", "Sunlight (AM1.5G) offers 23.0 mA/cm² above the band gap of 1.68 eV, of which a film 500 nm thick on a mirror, with no reflection at its front, absorbs 10.4. With only the radiative loss of a perfect absorber with that gap, a film's efficiency would be 13.0%. That is as uncertain as the absorption near the edge.", "The shift exceeds the gap that it corrects, so the strength of the absorption near the edge is uncertain. Where that absorption is strong, the index is uncertain too, even at long wavelengths. In a magnet one shift for all transitions is crude, and those within an ion's own shell, which colour many such crystals, are missing.", "The remaining notes are on the crystal's structure and ground state.", "Another structure of this formula, one from the Materials Project in space group Fm-3m, lies 20 meV per atom below the crystal."]}, "run_times": {"this_property": ["HSE06 single point with band energies (20 atoms, 32 k-points, bands at 2 k-points, spin-polarised): 46 s on 16 vCPUs (AMD EPYC).", "r²SCAN+U single point with independent-particle optics, 2 runs (20 atoms, 400 k-points, spin-polarised): 38 s (1 k-point for the optics, 56 empty bands) and 12 min (86 empty bands, k·p interpolation between the k-points) on 16 vCPUs (AMD EPYC).", "Together these used 3.5 vCPU-hours."]}}